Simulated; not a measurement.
{"formula": "RaGaAlO4", "space_group": "P321", "property": "electric field gradients and quadrupole couplings", "method": {"name": "r²SCAN", "program": "dft", "known_error": "In our tests on 74 crystals, 83 quadrupole couplings of various elements lay typically 10% from the measured ones, and within 25% four times in five, though small ones can be far off."}, "notes": ["The gradients are for atoms at rest. Vzz is the tensor's principal value of largest size. A coupling is the size of eQVzz/h, for the isotope's tabulated quadrupole moment Q (Stone, IAEA, INDC(NDS)-0833, 2021). A site's number counts its element's sites in the structure's order.", "We haven't compared a gradient at Ra with measurement, so the known error doesn't cover it.", "The values leave out spin–orbit coupling.", "The remaining notes are on the crystal's structure and ground state.", "Nearly all the compounds of Ra from which the hull is built are copies of like elements' compounds, so a missing competing phase is likelier than usual.", "The gap in r²SCAN is typically 20 to 30% too narrow, by our tests."], "structure": {"cell": {"a": 5.321, "c": 9.117}, "sites": [["Ra", "2c", 0, 0, 0.2468], ["Ga", "2d", "1/3", "2/3", 0.4461], ["Al", "2d", "1/3", "2/3", 0.0531], ["O", "2d", "1/3", "2/3", 0.2452], ["O", "3e", 0.3683, 0, 0], ["O", "3f", 0.6632, 0, 0.5]], "relaxed_in": "r²SCAN", "starting_structure": "a guess, made by putting other elements into another crystal's structure, with its cell estimated from like compounds, by learned potentials and a fit to DFT's volumes"}, "values": {"sites": {"Ra": {"Vzz_1e21_V_per_m2": -28.8, "asymmetry": 0.0}, "Ga": {"Vzz_1e21_V_per_m2": 1.82, "asymmetry": 0.0, "isotope": "69Ga", "quadrupole_coupling_size_MHz": 7.52, "highest_NQR_line_MHz": 3.76}, "Al": {"Vzz_1e21_V_per_m2": 0.92, "asymmetry": 0.0, "Vzz_axis": "along c (towards a neighbouring O)", "isotope": "27Al", "quadrupole_coupling_size_MHz": 3.25, "highest_NQR_line_MHz": 0.976}, "O1": {"Vzz_1e21_V_per_m2": 5.82, "asymmetry": 0.0, "isotope": "17O", "quadrupole_coupling_size_MHz": 3.6, "highest_NQR_line_MHz": 1.08}, "O2": {"Vzz_1e21_V_per_m2": 2.99, "asymmetry": 0.3, "isotope": "17O", "quadrupole_coupling_size_MHz": 1.85, "highest_NQR_line_MHz": 0.545}, "O3": {"Vzz_1e21_V_per_m2": 7.26, "asymmetry": 0.54, "isotope": "17O", "quadrupole_coupling_size_MHz": 4.5, "highest_NQR_line_MHz": 1.28}}}, "ground_state": {"method": "r²SCAN", "program": "dft", "energy_above_hull_meV_per_atom": 6, "magnetic_order": "none"}, "notes_on_the_results": {"notes": ["By Löwdin's projections, Al's p orbital along the axis of Vzz holds 0.41 electrons, and the two across it 0.42 each on average. These counts move charge from anions to cations, so they compare only between sites with like neighbours, and to about 0.03 electron. In our tests an imbalance of under 0.2 electron followed the gradient poorly.", "The remaining notes are on the crystal's structure and ground state.", "The crystal's relaxation began in space group C2 with 14 atoms in the primitive cell, and ended within 0.03 Å of the higher symmetry of space group P321."]}, "run_times": {"this_property": ["r²SCAN single point with electric field gradients (14 atoms, 180 k-points): 25 s on 4 vCPUs (Intel Xeon).", "r²SCAN single point (14 atoms, 180 k-points): 70 s on 4 vCPUs (Intel Xeon).", "Together these used 6.3 vCPU-minutes."]}}